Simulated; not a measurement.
{"material": "amorphous SiO₂/largely crystalline HfO₂ with an oxide layer of 75% Ta and 25% Mo", "family": "dipole layers between amorphous silica and largely crystalline hafnia", "design": {"dopant": "Mo", "codopant": "Ta", "share": 75}, "added_cations_1e14_per_cm2": {"Mo": 1.81, "Ta": 5.44}, "method": "Learned potentials made this structure. NEP89 quenched the two films, and PET-MAD relaxed them, and then, with every mass set to 25 u, melted the middle of the stack at 5000 K, held it at 3200 K for 4.5 ps, cooled it to 1400 K in 9 ps and then to 100 K, and relaxed it. r²SCAN at 500 eV (PAW, Γ point, dipole correction) then relaxed it for up to 12 steps, towards 0.12 eV/Å. Atoms tagged 0 stayed where the potentials put them, and those tagged 2 moved as one body. The undoped stacks' and crystalline oxides' values were calculated beforehand in the DFT code, with the same PAW files. A threshold shift is the vacuum step of a blank, which is the same stack with a layer of HfO₂, less this stack's.", "check_against_measurements": "This method missed its check: for six elements, differences between mean shifts were 0.32 V off, where 0.25 was allowed and predicting no change gives 0.44. That supports a large change's direction, and not its size. The other quantities are unchecked. No measured shift was compared for Mo.", "limits": "There is no silicon channel, gate metal or fixed charge, and the layer was put at the interface by hand. The potentials have no explicit long-range electrostatics. PET-MAD's energies favour large dipoles more than r²SCAN's do, so it probably exaggerates differences between layers. The slab's free faces can set its gap. The melt's height is fixed by an assumed volume for each oxide, which the added thickness mostly repeats.", "note": "This is one small glass. Its step scatters from glass to glass by 0.6 to 1.2 V, depending on the layer, so only the mean of many is a prediction. A state's shares are as the DFT code divides it among the atoms, and another division would give other shares.", "zero_of_the_shifts": "The blank only adds HfO₂ to HfO₂, which should shift nothing, yet its vacuum step lies 0.26 ± 0.05 V from that of the stack with no layer, for an unknown cause. So the zero of these shifts is unsure by about that much, and those from the blank were mostly more negative than the measured ones.", "threshold_shift_of_all_cells_V": {"mean": -0.332, "standard_error": 0.071, "cells": 123, "mean_from_the_stack_with_no_layer": -0.061}, "r2SCAN": {"vacuum_step_hafnia_less_silica_eV": -1.946, "slab_gap_eV": 3.795, "highest_filled_state_shares": {"Si": 0.0, "O": 0.95, "Hf": 0.02, "Ta": 0.02, "Mo": 0.01}, "lowest_empty_state_shares": {"Si": 0.0, "O": 0.38, "Hf": 0.02, "Ta": 0.23, "Mo": 0.37}, "threshold_shift_V": 0.346, "largest_force_left_eV_per_angstrom": 0.115, "dopants": {"Mo": {"effective_coordination_number": 3.71, "oxygen_bond_angstrom": 1.755, "share_of_its_oxygens_on_Si": 0.0, "share_of_its_oxygens_on_Hf": 0.12}, "Ta": {"effective_coordination_number": 5.31, "oxygen_bond_angstrom": 1.955, "share_of_its_oxygens_on_Si": 0.08, "share_of_its_oxygens_on_Hf": 0.5}}, "Si_O_Si_bridges": 47, "oxygens_on_one_Si": 2, "O_O_bonds": 0}, "structure_from_the_learned_potentials": {"cell_angstrom": [10.5, 10.5, 30.0], "elements": "Si Si Si Si O Si O O O O O O O O Si O Si O O O O Si Si O Si O Si Si O Si O Si O O Si O O Si Si O Si O O O Si O Si O O O O O O O O Si O O O Si O O O O O O Si O O O Si O O O O Hf Hf Hf O O Hf O Hf O Hf O O Hf O O Hf Hf O O Hf Hf O O Hf Hf O O O O Hf O O Hf O Hf O O Hf O O O O O O O Hf O O O O Hf Hf O O O O O Hf Hf O O O O O O O O Hf Hf Ta Ta Mo O O O Ta O O O Ta O O O O O O O Ta O O O O O Mo O Ta O O", "tags": "10110101010010101001100110010000001010010001110011011111001011010101111012222222211112211112212111111122111221212121221211121121221112221212222211111111111111111111111111111", "positions_angstrom": [[5.169, 9.98, 11.802], [0.029, 0.477, 6.293], [3.933, 2.065, 11.797], [1.395, 1.193, 10.002], [0.359, 4.674, 5.654], [9.296, 2.56, 11.098], [9.82, 3.483, 7.676], [8.632, 1.211, 11.733], [0.684, 6.24, 7.864], [6.771, 9.754, 11.961], [0.181, 1.954, 5.642], [3.672, 9.9, 7.946], [10.157, 7.601, 10.128], [10.15, 7.222, 5.665], [4.427, 3.907, 9.597], [7.643, 7.976, 5.743], [10.293, 6.24, 9.221], [6.54, 6.491, 7.541], [8.519, 3.264, 5.373], [4.911, 10.254, 10.216], [1.329, 8.327, 12.142], [5.299, 6.483, 8.553], [2.772, 0.63, 7.344], [4.668, 5.884, 14.184], [8.265, 10.142, 11.418], [7.267, 3.893, 7.596], [9.726, 9.904, 8.814], [2.011, 5.148, 11.091], [4.418, 3.445, 8.045], [9.18, 8.419, 6.17], [9.658, 9.838, 5.494], [4.358, 3.107, 6.474], [4.987, 6.878, 5.462], [2.139, 1.494, 8.572], [10.31, 4.902, 12.902], [1.559, 10.446, 6.502], [4.134, 8.753, 12.233], [0.732, 6.16, 6.234], [6.57, 6.749, 5.953], [5.221, 7.964, 9.165], [3.713, 6.039, 6.125], [9.44, 8.628, 7.789], [3.912, 6.239, 7.729], [4.879, 2.723, 10.616], [4.159, 9.18, 9.284], [3.799, 3.222, 12.979], [8.556, 4.02, 8.551], [9.779, 0.637, 7.738], [4.739, 0.859, 12.541], [2.929, 6.445, 11.421], [2.232, 6.563, 5.732], [0.256, 2.248, 10.458], [5.346, 5.27, 9.644], [9.282, 9.072, 12.115], [8.37, 3.141, 9.888], [10.301, 7.869, 11.763], [7.074, 5.351, 5.303], [8.817, 5.601, 8.874], [9.404, 3.758, 12.195], [9.993, 3.36, 6.065], [0.653, 5.304, 10.222], [2.575, 1.372, 11.144], [3.708, 4.437, 5.777], [0.573, 10.258, 9.746], [3.584, 1.677, 6.386], [1.392, 4.649, 12.529], [7.146, 3.866, 5.971], [2.93, 4.192, 10.182], [2.822, 8.624, 10.005], [8.437, 9.974, 9.8], [2.813, 8.061, 11.526], [5.812, 2.971, 5.741], [0.14, 8.703, 14.921], [0.702, 6.51, 24.645], [7.706, 6.51, 24.637], [4.205, 10.391, 23.167], [5.954, 2.556, 24.267], [7.705, 10.393, 23.169], [5.954, 4.026, 22.875], [9.457, 6.555, 22.682], [9.454, 2.555, 24.274], [2.603, 0.204, 15.357], [3.808, 9.368, 19.364], [4.423, 2.554, 20.44], [0.514, 9.579, 19.297], [5.956, 6.554, 22.682], [9.455, 4.026, 22.883], [4.218, 4.04, 19.086], [5.745, 3.098, 18.01], [4.392, 7.779, 20.489], [7.912, 7.617, 17.648], [7.705, 5.141, 23.164], [7.701, 3.703, 24.695], [0.668, 5.589, 20.805], [0.705, 5.143, 23.17], [7.567, 4.032, 18.946], [0.831, 2.715, 20.78], [7.688, 5.368, 21.052], [0.913, 4.059, 19.176], [2.5, 1.584, 20.552], [2.51, 2.88, 18.854], [4.207, 5.256, 21.005], [2.451, 1.306, 22.685], [2.454, 9.279, 22.883], [9.367, 1.759, 20.627], [0.656, 0.19, 21.063], [4.074, 5.128, 16.481], [0.703, 10.393, 23.17], [5.956, 1.303, 22.684], [6.0, 6.585, 20.587], [2.451, 6.557, 22.686], [8.039, 1.296, 15.624], [4.205, 5.142, 23.166], [5.932, 5.288, 19.092], [4.206, 6.508, 24.64], [2.053, 8.254, 19.757], [9.454, 9.278, 22.878], [4.205, 3.701, 24.693], [2.575, 5.394, 18.997], [5.955, 9.275, 22.878], [6.029, 1.113, 20.44], [7.772, 0.254, 21.037], [9.43, 3.56, 19.58], [0.704, 1.261, 24.645], [7.32, 2.679, 20.441], [9.307, 6.527, 20.48], [2.454, 2.555, 24.27], [0.535, 6.474, 16.711], [7.703, 8.952, 24.695], [0.701, 8.953, 24.696], [9.976, 8.278, 20.329], [2.364, 0.237, 19.109], [2.601, 6.582, 20.588], [2.453, 7.806, 24.271], [4.205, 8.95, 24.694], [0.705, 3.703, 24.697], [7.325, 9.54, 16.872], [7.705, 1.26, 24.644], [4.188, 0.075, 21.06], [4.204, 1.259, 24.639], [2.455, 4.028, 22.881], [9.454, 1.306, 22.688], [5.955, 7.804, 24.267], [9.454, 7.804, 24.268], [5.456, 9.751, 16.667], [4.132, 4.091, 14.691], [1.554, 1.543, 15.294], [1.432, 9.14, 17.388], [0.075, 1.082, 16.379], [8.908, 5.869, 18.527], [4.584, 6.903, 15.826], [6.107, 7.037, 16.959], [0.947, 1.603, 13.724], [9.937, 6.455, 12.52], [8.951, 0.412, 17.176], [5.22, 8.715, 15.142], [5.791, 3.381, 15.022], [7.998, 3.96, 16.82], [5.483, 10.432, 18.783], [9.456, 9.1, 17.788], [2.657, 3.071, 15.463], [8.58, 6.659, 16.042], [6.713, 2.377, 16.42], [5.304, 1.043, 16.197], [7.402, 7.657, 19.683], [9.888, 0.823, 18.9], [2.779, 7.505, 15.362], [4.139, 8.596, 17.497], [1.182, 8.021, 16.069], [10.076, 4.708, 14.516], [9.587, 5.092, 16.297], [7.683, 1.565, 18.047], [0.274, 3.996, 17.295]]}, "structure_after_r2SCAN": {"cell_angstrom": [10.5, 10.5, 30.0], "elements": "Si Si Si Si O Si O O O O O O O O Si O Si O O O O Si Si O Si O Si Si O Si O Si O O Si O O Si Si O Si O O O Si O Si O O O O O O O O Si O O O Si O O O O O O Si O O O Si O O O O Hf Hf Hf O O Hf O Hf O Hf O O Hf O O Hf Hf O O Hf Hf O O Hf Hf O O O O Hf O O Hf O Hf O O Hf O O O O O O O Hf O O O O Hf Hf O O O O O Hf Hf O O O O O O O O Hf Hf Ta Ta Mo O O O Ta O O O Ta O O O O O O O Ta O O O O O Mo O Ta O O", "tags": "10110101010010101001100110010000001010010001110011011111001011010101111012222222211112211112212111111122111221212121221211121121221112221212222211111111111111111111111111111", "positions_angstrom": [[5.183, 9.922, 11.779], [0.029, 0.477, 6.293], [3.931, 1.956, 11.691], [1.38, 1.151, 9.976], [0.359, 4.674, 5.654], [9.285, 2.519, 11.054], [9.82, 3.483, 7.676], [8.624, 1.182, 11.72], [0.684, 6.24, 7.864], [6.782, 9.706, 11.951], [0.181, 1.954, 5.642], [3.672, 9.9, 7.946], [10.176, 7.582, 10.122], [10.15, 7.222, 5.665], [4.443, 3.894, 9.588], [7.643, 7.976, 5.743], [10.299, 6.224, 9.216], [6.54, 6.491, 7.541], [8.519, 3.264, 5.373], [4.922, 10.232, 10.203], [1.336, 8.302, 12.129], [5.299, 6.483, 8.553], [2.772, 0.63, 7.344], [4.543, 5.609, 14.061], [8.27, 10.113, 11.411], [7.267, 3.893, 7.596], [9.726, 9.904, 8.814], [2.018, 5.115, 11.057], [4.418, 3.445, 8.045], [9.18, 8.419, 6.17], [9.658, 9.838, 5.494], [4.358, 3.107, 6.474], [4.987, 6.878, 5.462], [2.139, 1.494, 8.572], [10.311, 4.856, 12.819], [1.559, 10.446, 6.502], [4.138, 8.707, 12.193], [0.732, 6.16, 6.234], [6.57, 6.749, 5.953], [5.222, 7.959, 9.17], [3.713, 6.039, 6.125], [9.44, 8.628, 7.789], [3.912, 6.239, 7.729], [4.888, 2.661, 10.555], [4.156, 9.167, 9.273], [3.685, 3.097, 12.842], [8.556, 4.02, 8.551], [9.779, 0.637, 7.738], [4.753, 0.806, 12.5], [2.924, 6.419, 11.376], [2.232, 6.563, 5.732], [0.25, 2.21, 10.428], [5.353, 5.261, 9.644], [9.289, 9.047, 12.103], [8.352, 3.093, 9.85], [10.308, 7.841, 11.756], [7.074, 5.351, 5.303], [8.817, 5.601, 8.874], [9.384, 3.748, 12.104], [9.993, 3.36, 6.065], [0.657, 5.263, 10.193], [2.569, 1.253, 11.101], [3.708, 4.437, 5.777], [0.573, 10.219, 9.732], [3.584, 1.677, 6.386], [1.398, 4.614, 12.489], [7.146, 3.866, 5.971], [2.943, 4.154, 10.169], [2.816, 8.61, 9.982], [8.436, 9.961, 9.794], [2.81, 8.03, 11.495], [5.812, 2.971, 5.741], [-0.07, 8.271, 14.664], [0.639, 5.942, 24.332], [7.642, 5.942, 24.325], [4.142, 9.823, 22.854], [5.891, 1.988, 23.955], [7.641, 9.825, 22.856], [5.891, 3.458, 22.562], [9.393, 5.987, 22.369], [9.39, 1.987, 23.961], [2.405, -0.002, 14.77], [3.745, 8.841, 19.042], [4.379, 2.021, 20.132], [0.465, 9.076, 19.0], [5.892, 5.986, 22.369], [9.392, 3.458, 22.571], [4.165, 3.527, 18.778], [5.672, 2.572, 17.706], [4.328, 7.236, 20.135], [7.839, 7.271, 17.452], [7.642, 4.573, 22.852], [7.637, 3.135, 24.382], [0.621, 5.044, 20.507], [0.642, 4.575, 22.857], [7.515, 3.496, 18.661], [0.775, 2.176, 20.497], [7.612, 4.803, 20.748], [0.864, 3.537, 18.894], [2.46, 1.07, 20.26], [2.454, 2.357, 18.568], [4.135, 4.725, 20.695], [2.388, 0.739, 22.372], [2.39, 8.711, 22.571], [9.312, 1.251, 20.337], [0.601, -0.363, 20.766], [4.106, 4.833, 16.382], [0.639, 9.825, 22.858], [5.893, 0.735, 22.372], [5.945, 6.049, 20.282], [2.387, 5.989, 22.374], [8.01, 0.899, 15.312], [4.141, 4.574, 22.853], [5.885, 4.765, 18.786], [4.143, 5.94, 24.327], [2.011, 7.701, 19.316], [9.39, 8.71, 22.566], [4.142, 3.133, 24.38], [2.516, 4.868, 18.697], [5.892, 8.707, 22.565], [5.98, 0.573, 20.154], [7.704, -0.303, 20.726], [9.376, 3.066, 19.319], [0.641, 0.693, 24.332], [7.273, 2.125, 20.152], [9.244, 5.99, 20.198], [2.391, 1.987, 23.958], [0.342, 6.2, 16.665], [7.64, 8.384, 24.382], [0.638, 8.385, 24.383], [9.996, 7.701, 20.01], [2.321, -0.278, 18.841], [2.532, 6.064, 20.262], [2.39, 7.238, 23.959], [4.142, 8.382, 24.381], [0.641, 3.135, 24.385], [7.357, 9.158, 16.525], [7.641, 0.692, 24.331], [4.141, -0.473, 20.745], [4.14, 0.691, 24.326], [2.391, 3.46, 22.568], [9.39, 0.738, 22.375], [5.892, 7.236, 23.955], [9.39, 7.236, 23.955], [5.458, 9.279, 16.408], [4.086, 3.821, 14.559], [1.433, 1.363, 15.01], [1.315, 8.91, 16.998], [0.026, 0.744, 16.112], [8.813, 5.368, 18.247], [4.389, 6.636, 15.696], [5.914, 6.994, 16.949], [0.723, 1.7, 13.517], [9.942, 6.415, 12.481], [8.926, 0.014, 16.867], [5.181, 8.267, 14.859], [5.744, 3.045, 14.782], [7.922, 3.532, 16.538], [5.474, 9.856, 18.468], [9.404, 8.671, 17.536], [2.629, 2.795, 15.36], [8.34, 6.261, 15.853], [6.654, 1.941, 16.08], [5.31, 0.553, 15.868], [7.403, 7.144, 19.514], [9.85, 0.349, 18.623], [2.568, 7.045, 15.126], [3.877, 8.288, 17.079], [0.989, 7.659, 15.835], [10.07, 4.584, 14.41], [9.453, 4.759, 16.174], [7.686, 1.193, 17.73], [0.206, 3.591, 17.031]]}, "run_times": ["melt and quench of 2 cells with the learned potential PET-MAD, 64 runs (173 atoms): 2,261 to 5,002 s each on 4 vCPUs (AMD EPYC, Intel Xeon).", "r²SCAN relaxation, 128 runs (173 atoms): 143 to 1,154 s each on 16 vCPUs (AMD EPYC, Intel Xeon).", "HSE06 single point, 4 runs (173 atoms): 465 to 1,065 s each on 16 vCPUs (AMD EPYC, Intel Xeon)."]}